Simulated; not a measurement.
{"material": "amorphous SiO₂/largely crystalline HfO₂ with an oxide layer of 75% Sc and 25% Ga", "family": "dipole layers between amorphous silica and largely crystalline hafnia", "design": {"dopant": "Ga", "codopant": "Sc", "share": 75}, "added_cations_1e14_per_cm2": {"Ga": 1.81, "Sc": 5.44}, "method": "Learned potentials made this structure. NEP89 quenched the two films, and PET-MAD relaxed them, and then, with every mass set to 25 u, melted the middle of the stack at 5000 K, held it at 3200 K for 4.5 ps, cooled it to 1400 K in 9 ps and then to 100 K, and relaxed it. r²SCAN at 500 eV (PAW, Γ point, dipole correction) then relaxed it for up to 12 steps, towards 0.12 eV/Å. Atoms tagged 0 stayed where the potentials put them, and those tagged 2 moved as one body. The undoped stacks' and crystalline oxides' values were calculated beforehand in the DFT code, with the same PAW files. A threshold shift is the vacuum step of a blank, which is the same stack with a layer of HfO₂, less this stack's.", "check_against_measurements": "This method missed its check: for six elements, differences between mean shifts were 0.32 V off, where 0.25 was allowed and predicting no change gives 0.44. That supports a large change's direction, and not its size. The other quantities are unchecked. No measured shift was compared for Ga. Measured with Sc alone, in other stacks: −0.05 V for a whole film of its oxide, with fixed charge taken out (Adachi et al., ECS Transactions 11(4), 157, 2007).", "limits": "There is no silicon channel, gate metal or fixed charge, and the layer was put at the interface by hand. The potentials have no explicit long-range electrostatics. PET-MAD's energies favour large dipoles more than r²SCAN's do, so it probably exaggerates differences between layers. The slab's free faces can set its gap. The melt's height is fixed by an assumed volume for each oxide, which the added thickness mostly repeats.", "note": "This is one small glass. Its step scatters from glass to glass by 0.6 to 1.2 V, depending on the layer, so only the mean of many is a prediction. A state's shares are as the DFT code divides it among the atoms, and another division would give other shares.", "zero_of_the_shifts": "The blank only adds HfO₂ to HfO₂, which should shift nothing, yet its vacuum step lies 0.26 ± 0.05 V from that of the stack with no layer, for an unknown cause. So the zero of these shifts is unsure by about that much, and those from the blank were mostly more negative than the measured ones. This layer's mean shift is negative from the blank and positive from the stack with no layer, so the calculation doesn't show which way it moves a threshold.", "threshold_shift_of_all_cells_V": {"mean": -0.206, "standard_error": 0.065, "cells": 125, "mean_from_the_stack_with_no_layer": 0.062}, "r2SCAN": {"vacuum_step_hafnia_less_silica_eV": -1.189, "slab_gap_eV": 4.426, "highest_filled_state_shares": {"O": 0.94, "Si": 0.01, "Hf": 0.02, "Ga": 0.0, "Sc": 0.03}, "lowest_empty_state_shares": {"O": 0.37, "Si": 0.01, "Hf": 0.49, "Ga": 0.0, "Sc": 0.13}, "threshold_shift_V": -0.355, "largest_force_left_eV_per_angstrom": 0.071, "dopants": {"Ga": {"effective_coordination_number": 3.91, "oxygen_bond_angstrom": 1.859, "share_of_its_oxygens_on_Si": 0.75, "share_of_its_oxygens_on_Hf": 0.5}, "Sc": {"effective_coordination_number": 4.61, "oxygen_bond_angstrom": 2.073, "share_of_its_oxygens_on_Si": 0.58, "share_of_its_oxygens_on_Hf": 0.62}}, "Si_O_Si_bridges": 35, "oxygens_on_one_Si": 26, "O_O_bonds": 0}, "structure_from_the_learned_potentials": {"cell_angstrom": [10.5, 10.5, 29.0], "elements": "O Si Si Si O O O Si O O O O O O O Si O O Si Si O O Si O O Si O O Si O Si O Si O Si O O O Si O O O O O Si Si O O O Si O O O O Si O O Si O O O O O Si O Si O Si Si Si O O O O O Hf O Hf O O Hf Hf Hf Hf Hf O O O Hf O O O O Hf O Hf O O O O O O O O O O O O O Hf O Hf Hf O Hf Hf O O O O Hf Hf O O O Hf O O Hf O Hf Hf Hf O O O Hf O O O O Hf O O O O Ga O O O Sc O O O Ga Sc O Sc O O O Sc Sc Sc", "tags": "11101010011010101100010010001110100001111110111101101010100001010011101011112111111121212122222122121222122212212221111121112221112222112212212111111111111111111111", "positions_angstrom": [[0.833, 7.423, 13.503], [6.096, 9.369, 10.496], [2.471, 7.546, 13.537], [6.634, 8.382, 7.604], [3.35, 10.072, 17.723], [3.826, 2.789, 8.919], [6.961, 8.548, 11.664], [9.465, 2.589, 8.372], [0.504, 2.255, 7.908], [8.759, 7.159, 12.89], [2.982, 7.78, 12.006], [0.215, 10.23, 7.866], [3.586, 4.784, 17.685], [9.564, 5.928, 6.185], [6.42, 0.356, 11.067], [0.152, 10.073, 6.23], [0.865, 5.183, 9.665], [6.918, 5.889, 11.388], [8.408, 1.641, 5.935], [4.251, 2.934, 7.379], [5.741, 6.997, 7.606], [4.618, 2.774, 13.761], [5.97, 5.375, 7.527], [7.142, 5.053, 6.463], [4.559, 8.862, 10.322], [5.689, 0.572, 6.197], [8.088, 7.968, 7.061], [10.138, 7.206, 8.495], [10.416, 1.451, 10.969], [2.871, 8.708, 14.568], [5.804, 5.244, 10.417], [8.391, 1.663, 7.57], [3.873, 3.0, 10.529], [6.766, 9.087, 9.046], [2.854, 0.858, 6.243], [1.548, 0.157, 5.571], [4.211, 0.313, 5.527], [1.204, 0.941, 10.09], [0.743, 6.801, 9.621], [6.955, 5.552, 16.998], [5.291, 3.777, 10.973], [9.737, 0.236, 11.711], [4.519, 6.243, 10.314], [4.683, 4.481, 7.08], [10.272, 6.766, 12.507], [1.327, 6.516, 18.083], [8.382, 7.865, 19.871], [9.406, 2.276, 9.955], [3.076, 2.492, 6.318], [7.987, 4.277, 16.687], [2.266, 7.46, 9.52], [6.43, 4.784, 8.963], [0.081, 7.292, 11.013], [9.149, 4.119, 7.975], [7.196, 7.111, 12.456], [2.651, 0.53, 7.853], [4.596, 6.594, 16.23], [9.586, 7.378, 6.962], [9.504, 0.503, 5.537], [8.792, 3.213, 5.536], [6.974, 1.133, 5.346], [2.712, 3.849, 11.361], [6.045, 9.573, 6.691], [6.286, 0.263, 15.496], [5.433, 1.809, 7.234], [8.686, 4.574, 6.482], [10.22, 9.939, 14.686], [0.71, 0.738, 14.784], [3.563, 7.581, 10.532], [1.196, 0.878, 8.487], [2.096, 0.8, 13.868], [10.424, 8.464, 6.064], [8.274, 2.531, 19.973], [2.788, 7.347, 18.286], [6.432, 0.511, 13.887], [8.391, 6.703, 18.097], [10.092, 1.232, 21.838], [3.098, 3.829, 19.402], [7.81, 0.408, 16.143], [8.428, 10.333, 19.785], [4.653, 1.082, 18.288], [2.982, 5.252, 15.716], [10.136, 9.074, 19.546], [8.379, 1.206, 18.286], [6.592, 5.011, 23.227], [1.293, 5.205, 19.094], [4.844, 8.963, 23.591], [4.889, 2.566, 19.802], [4.844, 7.595, 22.121], [5.053, 5.098, 19.643], [3.088, 3.76, 21.641], [6.592, 6.479, 21.832], [10.096, 3.76, 21.644], [10.092, 5.009, 23.23], [3.09, 1.231, 21.836], [1.231, 1.276, 18.14], [4.839, 3.714, 23.592], [1.345, 8.96, 23.593], [6.451, 7.75, 18.125], [10.091, 6.479, 21.837], [6.525, 0.36, 18.311], [1.344, 3.713, 23.604], [1.341, 0.902, 23.653], [8.342, 0.906, 23.652], [5.058, 1.134, 16.191], [8.338, 6.158, 23.65], [6.599, 3.758, 21.644], [4.843, 0.904, 23.645], [7.31, 3.085, 17.66], [4.843, 2.345, 22.12], [6.6, 9.008, 21.638], [2.783, 2.595, 13.258], [1.341, 7.594, 22.118], [1.341, 6.156, 23.651], [8.343, 7.596, 22.119], [4.717, 6.51, 18.252], [2.263, 3.653, 14.797], [8.199, 5.216, 19.62], [1.354, 2.713, 19.928], [1.312, 7.944, 20.127], [10.092, 10.256, 23.224], [3.018, 9.034, 19.549], [1.322, 10.367, 19.534], [1.413, 6.082, 16.528], [3.094, 6.48, 21.836], [6.594, 10.26, 23.223], [10.094, 9.009, 21.637], [9.877, 10.23, 17.723], [6.713, 3.936, 19.583], [2.982, 2.283, 18.047], [1.341, 2.347, 22.127], [8.344, 2.349, 22.125], [3.091, 10.256, 23.223], [8.347, 3.714, 23.602], [7.892, 2.236, 12.586], [3.072, 6.13, 13.956], [3.091, 5.008, 23.228], [6.596, 1.23, 21.833], [10.306, 2.04, 14.58], [4.844, 6.156, 23.654], [8.346, 8.963, 23.594], [6.544, 9.241, 19.574], [3.091, 9.008, 21.636], [4.696, 10.293, 19.854], [3.95, 1.696, 11.458], [10.409, 7.41, 18.185], [9.17, 9.526, 16.095], [8.356, 7.923, 16.336], [5.588, 9.294, 15.662], [9.322, 4.906, 17.43], [10.058, 3.943, 19.416], [10.358, 5.104, 12.536], [1.512, 0.651, 16.225], [4.75, 7.821, 19.962], [0.9, 4.296, 11.207], [9.238, 3.299, 13.612], [8.183, 3.939, 15.15], [7.955, 0.193, 12.468], [6.335, 7.023, 13.77], [10.082, 2.368, 18.037], [0.464, 2.637, 11.971], [6.323, 7.415, 15.682], [3.421, 10.161, 15.649], [5.808, 2.023, 12.47]]}, "structure_after_r2SCAN": {"cell_angstrom": [10.5, 10.5, 29.0], "elements": "O Si Si Si O O O Si O O O O O O O Si O O Si Si O O Si O O Si O O Si O Si O Si O Si O O O Si O O O O O Si Si O O O Si O O O O Si O O Si O O O O O Si O Si O Si Si Si O O O O O Hf O Hf O O Hf Hf Hf Hf Hf O O O Hf O O O O Hf O Hf O O O O O O O O O O O O O Hf O Hf Hf O Hf Hf O O O O Hf Hf O O O Hf O O Hf O Hf Hf Hf O O O Hf O O O O Hf O O O O Ga O O O Sc O O O Ga Sc O Sc O O O Sc Sc Sc", "tags": "11101010011010101100010010001110100001111110111101101010100001010011101011112111111121212122222122121222122212212221111121112221112222112212212111111111111111111111", "positions_angstrom": [[0.692, 7.211, 13.455], [6.068, 9.206, 10.509], [2.326, 7.191, 13.484], [6.634, 8.382, 7.604], [2.938, 9.589, 17.604], [3.826, 2.789, 8.919], [6.889, 8.299, 11.627], [9.465, 2.589, 8.372], [0.504, 2.255, 7.908], [8.625, 6.972, 12.946], [2.948, 7.57, 12.03], [0.215, 10.23, 7.866], [3.202, 4.25, 17.513], [9.564, 5.928, 6.185], [6.381, 0.146, 11.164], [0.152, 10.073, 6.23], [0.827, 5.072, 9.697], [6.908, 5.656, 11.384], [8.408, 1.641, 5.935], [4.251, 2.934, 7.379], [5.741, 6.997, 7.606], [4.359, 2.238, 13.764], [5.97, 5.375, 7.527], [7.142, 5.053, 6.463], [4.533, 8.679, 10.313], [5.689, 0.572, 6.197], [8.088, 7.968, 7.061], [10.138, 7.206, 8.495], [10.319, 1.332, 10.93], [2.72, 8.252, 14.608], [5.755, 5.087, 10.422], [8.391, 1.663, 7.57], [3.833, 2.864, 10.525], [6.766, 9.087, 9.046], [2.854, 0.858, 6.243], [1.548, 0.157, 5.571], [4.211, 0.313, 5.527], [1.163, 0.904, 10.087], [0.677, 6.689, 9.638], [6.585, 5.025, 16.894], [5.237, 3.632, 10.991], [9.633, 0.071, 11.576], [4.46, 6.071, 10.326], [4.683, 4.481, 7.08], [10.108, 6.571, 12.48], [0.954, 5.949, 17.901], [7.993, 7.305, 19.717], [9.377, 2.256, 9.947], [3.076, 2.492, 6.318], [7.615, 3.756, 16.565], [2.204, 7.337, 9.562], [6.43, 4.784, 8.963], [-0.078, 7.134, 11.002], [9.149, 4.119, 7.975], [7.088, 6.889, 12.442], [2.651, 0.53, 7.853], [4.261, 6.075, 16.08], [9.586, 7.378, 6.962], [9.504, 0.503, 5.537], [8.792, 3.213, 5.536], [6.974, 1.133, 5.346], [2.609, 3.594, 11.358], [6.045, 9.573, 6.691], [5.986, -0.15, 15.427], [5.433, 1.809, 7.234], [8.686, 4.574, 6.482], [9.71, 9.61, 14.434], [0.348, 0.314, 14.601], [3.52, 7.416, 10.544], [1.196, 0.878, 8.487], [1.741, 0.346, 13.696], [10.424, 8.464, 6.064], [7.879, 1.98, 19.828], [2.401, 6.796, 18.118], [6.273, 0.193, 13.867], [8.023, 6.165, 17.961], [9.693, 0.662, 21.686], [2.696, 3.291, 19.234], [7.496, -0.062, 16.121], [8.072, 9.762, 19.63], [4.284, 0.554, 18.217], [2.657, 4.76, 15.538], [9.773, 8.505, 19.398], [8.017, 0.652, 18.155], [6.193, 4.442, 23.074], [0.924, 4.642, 18.92], [4.444, 8.394, 23.438], [4.498, 2.023, 19.68], [4.444, 7.026, 21.968], [4.665, 4.541, 19.483], [2.689, 3.191, 21.488], [6.193, 5.909, 21.68], [9.696, 3.191, 21.491], [9.692, 4.44, 23.077], [2.691, 0.662, 21.683], [0.862, 0.71, 18.014], [4.44, 3.144, 23.439], [0.946, 8.39, 23.44], [6.066, 7.23, 17.962], [9.692, 5.91, 21.684], [6.145, -0.173, 18.23], [0.945, 3.143, 23.451], [0.942, 0.333, 23.501], [7.943, 0.336, 23.5], [4.74, 0.689, 16.132], [7.939, 5.588, 23.498], [6.2, 3.189, 21.491], [4.444, 0.334, 23.493], [6.948, 2.55, 17.512], [4.444, 1.775, 21.967], [6.2, 8.438, 21.485], [2.568, 2.112, 13.09], [0.942, 7.025, 21.965], [0.942, 5.587, 23.498], [7.944, 7.027, 21.966], [4.342, 5.959, 18.097], [1.947, 3.197, 14.56], [7.816, 4.669, 19.498], [0.964, 2.152, 19.777], [0.932, 7.371, 19.974], [9.693, 9.687, 23.071], [2.628, 8.475, 19.397], [0.942, 9.808, 19.417], [1.048, 5.526, 16.341], [2.695, 5.911, 21.684], [6.195, 9.69, 23.07], [9.695, 8.439, 21.484], [9.565, 9.674, 17.58], [6.337, 3.399, 19.441], [2.6, 1.743, 17.905], [0.942, 1.778, 21.974], [7.945, 1.779, 21.972], [2.692, 9.686, 23.07], [7.948, 3.145, 23.449], [7.786, 1.971, 12.571], [2.777, 5.694, 13.795], [2.692, 4.439, 23.075], [6.197, 0.661, 21.68], [9.987, 1.646, 14.469], [4.445, 5.587, 23.501], [7.946, 8.393, 23.441], [6.167, 8.69, 19.434], [2.692, 8.438, 21.483], [4.3, 9.729, 19.739], [3.902, 1.477, 11.323], [10.043, 6.839, 18.033], [8.835, 9.039, 15.949], [8.018, 7.446, 16.228], [5.302, 8.885, 15.538], [8.958, 4.365, 17.315], [9.671, 3.377, 19.276], [10.185, 4.916, 12.485], [1.109, 0.137, 16.049], [4.358, 7.258, 19.8], [0.828, 4.146, 11.23], [9.095, 3.075, 13.563], [7.839, 3.521, 15.017], [7.98, -0.032, 12.598], [6.134, 6.722, 13.681], [9.713, 1.808, 17.908], [0.357, 2.461, 12.0], [5.972, 6.998, 15.599], [3.083, 9.814, 15.556], [5.705, 1.705, 12.478]]}, "run_times": ["melt and quench of 2 cells with the learned potential PET-MAD, 64 runs (164 atoms): 4,152 to 5,146 s each on 4 vCPUs (AMD EPYC).", "r²SCAN relaxation, 127 runs (164 atoms): 97 to 1,127 s each on 16 vCPUs (AMD EPYC, Intel Xeon).", "HSE06 single point, 4 runs (164 atoms): 407 to 981 s each on 16 vCPUs (AMD EPYC, Intel Xeon)."]}